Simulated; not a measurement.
{"formula": "CoP2O6", "space_group": "C2/c", "property": "band gap and magnetic moments under pressure", "method": {"name": "r²SCAN+U (U = 2.3 eV on Co), from cells of slightly less and more volume with the shape and atoms relaxed, at 0 K", "program": "dft", "known_error": "In our tests of r²SCAN on nine mostly stiff crystals without moments, the gap's dE/d ln V was on average 1.0 eV from the measured one and its dE/dP 7 meV per GPa, though a soft crystal's error per GPa can be many times that, and those tests say nothing of a magnet's slopes."}, "notes": ["The remaining notes are on the crystal's structure and ground state.", "A crystal with this formula and space group has been made, but this one began from another, predicted structure, and needn't have the same arrangement of atoms.", "In our tests on oxides, the gap in r²SCAN with a U missed measured ones by 0.5 eV on average, and was about as often too wide as too narrow.", "r²SCAN+U can choose the wrong magnetic order, or give one to a crystal that really has none."], "caution": "The crystal's structure or ground state is in some doubt; see the notes after the results.", "values": {"gap_slope_with_pressure_meV_per_GPa": -19.0, "gap_slope_with_log_volume_eV": 1.64, "least_direct_gap_slope_with_log_volume_eV": 1.7, "log_moment_slope_with_log_volume": 0.01, "hydrostatic_bulk_modulus_GPa": 86.4}, "structure": {"cell": {"a": 9.793, "b": 8.872, "c": 4.994, "beta": 108.43}, "sites": [["Co", "4e", 0, 0.1127, 0.25], ["P", "8f", 0.2118, 0.4106, 0.2398], ["O", "8f", 0.15, 0.2571, 0.1921], ["O", "8f", 0.127, 0.0713, 0.6597], ["O", "8f", 0.1467, 0.4946, 0.4565]], "relaxed_in": "r²SCAN+U (U = 2.3 eV on Co)", "starting_structure": "a calculated one from the Alexandria database"}, "ground_state": {"method": "r²SCAN+U", "program": "dft", "energy_above_hull_meV_per_atom": 0, "band_gap_eV": 3.79, "magnetic_order": "antiferromagnetic"}, "notes_on_the_results": {"notes": ["With 2% less and more volume (steps of 0.02 in ln V), and the shape and atoms relaxed, in the same magnetic order, the pressure changes by +1.81 and −1.64 GPa, which is a bulk modulus of 86.4 GPa. Each 1% of volume changes a by 0.31%, b by 0.44% and c by 0.22%, and the angles too.", "The r²SCAN+U gap changes by −34 meV when squeezed and by +32 meV when stretched, so dE/d ln V is 1.64 eV and dE/dP is −19.0 meV per GPa.", "The least direct gap changes by −35 meV when squeezed and by +33 meV when stretched, so its dE/d ln V is 1.70 eV and its dE/dP is −19.7 meV per GPa.", "The integral of the spin density's size, which is 0.33 μB per atom, changes by −0.01% when squeezed and by +0.01% when stretched, so d ln m/d ln V is 0.01.", "The remaining notes are on the crystal's structure and ground state.", "The crystal's relaxation moved far from the starting structure."]}, "run_times": {"this_property": ["r²SCAN+U relaxation in a fixed cell, 7 runs (36 atoms, 96 k-points, spin-polarised): from 44 s (2 steps) to 85 s (7 steps) on 16 vCPUs (AMD EPYC), summing to 7.7 min.", "r²SCAN+U single point with band energies, 3 runs (36 atoms, 96 k-points, bands at 57 k-points, spin-polarised): 38 to 44 s each on 16 vCPUs (AMD EPYC), summing to 2.1 min.", "Together these used 2.6 vCPU-hours."]}}